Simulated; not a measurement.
{"formula": "TmFe2O4", "space_group": "C2/m", "property": "plasma frequency and Fermi velocity", "method": {"name": "r²SCAN+U (U = 2.5 eV on Fe)", "program": "Our DFT code and BoltzTraP2 26.3.1", "known_error": "In our tests on 28 metals, its plasma frequencies missed the measured ones by 13% in the median and were mostly too high, most of all in the magnets Fe and FeSn, at 1.7 and 2.6 times the measured."}, "notes": ["BoltzTraP2 interpolated the bands from 1006 irreducible k-points. The sums over the Fermi surface are at 300 K, without spin–orbit coupling. The plasma frequency is Drude's, unscreened. All electrons are taken to have one mean free path λ, which isn't calculated. Correlations that make electrons heavier are left out.", "These figures depend on the U, and this method can leave a real Mott insulator metallic.", "These are the figures of the magnetic order that is given, and can change much with that order.", "The remaining notes are on the crystal's structure and ground state.", "Tm is calculated as trivalent, with its 4f electrons held in the core, so their moment and levels are left out. Its PAW file is pslibrary's, regenerated with an added f projector that was set by agreement with VASP.", "r²SCAN+U can choose the wrong magnetic order, or give one to a crystal that really has none.", "With a U, an order of the d orbitals can distort a crystal far more than it really does."], "caution": "Some of these results are doubtful; see the notes after them.", "structure": {"cell": {"a": 5.997, "b": 3.463, "c": 8.525, "beta": 103.19}, "sites": [["Tm", "2a", 0, 0, 0], ["Fe", "4i", 0.2152, 0, 0.6416], ["O", "4i", 0.129, 0, 0.3843], ["O", "4i", 0.2938, 0, 0.8776]], "relaxed_in": "r²SCAN+U (U = 2.5 eV on Fe)", "starting_structure": "a calculated one from the Materials Project"}, "values": {"plasma_frequency_eV": 1.83, "rms_fermi_velocity_1e5_m_per_s": 3.26, "resistivity_times_mean_free_path_1e-16_ohm_m2": 47.7, "lowest_plasma_frequency_eV": 0.03, "highest_plasma_frequency_eV": 3.14, "resistivity_times_mean_free_path_along_best_axis_1e-16_ohm_m2": 16.2, "resistivity_times_mean_free_path_along_worst_axis_1e-16_ohm_m2": null}, "ground_state": {"method": "r²SCAN+U", "program": "our DFT code", "energy_above_hull_meV_per_atom": 56, "magnetic_order_without_4f_moments": "antiferromagnetic"}, "notes_on_the_results": {"notes": ["The plasma frequency is 3.14 eV along b, 0.43 along a and 0.03 normal to the ab plane, with a root mean square of 1.83. On their own k-mesh, these sums have 0.15 states per eV and atom at the Fermi level.", "The resistivity times λ is 16.2 × 10⁻¹⁶ Ω m² along b, 843 along a and over 100000 normal to the ab plane, with a harmonic mean of 47.7. A product of over 999 isn't given as a value, since it is only rough, and the k-mesh's noise can make it far too low.", "A plasma frequency under 0.2 eV may be mostly the k-mesh's noise.", "Its free electrons move almost only along one direction. Such a metal often opens a gap by a Peierls distortion, which needs a larger cell or less symmetry than the relaxation allows.", "The remaining notes are on the crystal's structure and ground state.", "The crystal's structure is within 0.1 Å of space group R-3m.", "The crystal's relaxation began in space group R-3m with 7 atoms in the primitive cell, and didn't keep that symmetry.", "Another structure of this formula, one built by analogy with a form of YFe₂O₄, in space group C2/m, lies 30 meV per atom below the crystal.", "The lowest calculated mixture of competing phases rests on the fitted energy of Fe, with which that metal's compounds are usually off by 0.1 eV for each of its atoms, and seldom by over 0.3. Alloys and other metal-rich compounds of Fe are left out in r²SCAN+U, and one of them might lower the mixture.", "The crystal comes out as a metal with its U, which suits insulators: a U favours moments, and an order of charges or orbitals that would open a gap can be missed."]}, "run_times": {"this_property": ["Our DFT code, r²SCAN+U single point with band energies, 5 runs (14 atoms, 576 k-points, spin-polarised): from 39 s (bands at 138 k-points) to 73 s (bands at 1,006 k-points) on 16 vCPUs (AMD EPYC), summing to 4.5 min.", "BoltzTraP2, band interpolation and Boltzmann transport, 3 runs (14 atoms, 4 bands): from 3 s (138 irreducible k-points) to 6 s (1,006 irreducible k-points) on 4 vCPUs (AMD EPYC), summing to 12 s.", "Together these used 74 vCPU-minutes."]}}